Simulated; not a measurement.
{"formula": "TbIrSi3", "space_group": "I4mm", "property": "plasma frequency and Fermi velocity", "method": {"name": "r²SCAN", "program": "Our DFT code and BoltzTraP2 26.3.1", "known_error": "In our tests on 28 metals, its plasma frequencies missed the measured ones by 13% in the median and were mostly too high, most of all in the magnets Fe and FeSn, at 1.7 and 2.6 times the measured."}, "notes": ["BoltzTraP2 interpolated the bands from 264 irreducible k-points. The sums over the Fermi surface are at 300 K, without spin–orbit coupling. The plasma frequency is Drude's, unscreened. All electrons are taken to have one mean free path λ, which isn't calculated. Correlations that make electrons heavier are left out.", "The remaining notes are on the crystal's structure and ground state.", "Tb is calculated as trivalent, with its 4f electrons held in the core, so their moment and levels are left out. Its PAW file is pslibrary's, regenerated with an added f projector that was set by agreement with VASP.", "The ground state's values with spin–orbit coupling are our DFT code's without it, plus the changes that VASP finds in r²SCAN, since our DFT code can't add it with our PAW files that hold 4f electrons in the core."], "values": {"plasma_frequency_eV": 4.16, "rms_fermi_velocity_1e5_m_per_s": 6.7, "resistivity_times_mean_free_path_1e-16_ohm_m2": 20.0, "lowest_plasma_frequency_eV": 4.11, "highest_plasma_frequency_eV": 4.19, "resistivity_times_mean_free_path_along_best_axis_1e-16_ohm_m2": 18.8, "resistivity_times_mean_free_path_along_worst_axis_1e-16_ohm_m2": 20.7}, "structure": {"cell": {"a": 4.176, "c": 9.78}, "sites": [["Tb", "2a", 0, 0, 0], ["Ir", "2a", 0, 0, 0.3447], ["Si", "2a", 0, 0, 0.5824], ["Si", "4b", 0, 0.5, 0.2327]], "relaxed_in": "r²SCAN", "starting_structure": "a calculated one from the Materials Project"}, "ground_state": {"method": "r²SCAN", "program": "our DFT code", "energy_above_hull_meV_per_atom": 0, "magnetic_order_without_4f_moments": "none"}, "notes_on_the_results": {"notes": ["The plasma frequency is 4.19 eV in the ab plane and 4.11 along c, with a root mean square of 4.16.", "The resistivity times λ is 20.7 × 10⁻¹⁶ Ω m² in the ab plane and 18.8 along c, with a harmonic mean of 20.0."]}, "run_times": {"this_property": ["Our DFT code, r²SCAN single point with band energies, 3 runs (5 atoms, 512 k-points): from 11 s (bands at 89 k-points) to 17 s (bands at 320 k-points) on 4 vCPUs (AMD EPYC), summing to 44 s.", "BoltzTraP2, band interpolation and Boltzmann transport, 2 runs (5 atoms, 3 bands): 8 s (89 irreducible k-points) and 8 s (264 irreducible k-points) on 4 vCPUs (Intel Xeon).", "Together these used 4.0 vCPU-minutes."]}}